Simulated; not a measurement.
{"formula": "Ba2TiO4", "space_group": "P2_1/c", "property": "relaxed structure and ground state", "method": {"name": "PBE+D3", "program": "dft", "in_general": "The crystal is relaxed with density functional theory in a plane-wave PAW code, using PBE+D3, with spin. That is PBE, a GGA functional, with the D3(BJ) correction for dispersion forces. DFT starts from a learned potential's guess (PET-MAD or PET-OMat) where that lies near the starting structure, and from the starting structure too where the guess goes far. A few collinear magnetic orders are tried wherever a moment survives, and the relaxation keeps the starting symmetry unless such an order lowers it. All this is at 0 K, for perfectly ordered crystals, without zero-point energy, spin–orbit coupling or a Hubbard U."}, "structure": {"cell": {"a": 6.143, "b": 7.665, "c": 11.843, "beta": 117.47}, "sites": [["Ba", "4e", 0.0247, -0.0017, 0.3005], ["Ba", "4e", 0.3063, 0.1593, 0.0743], ["Ti", "4e", 0.3445, 0.7196, 0.0831], ["O", "4e", 0.1416, 0.6748, 0.6373], ["O", "4e", 0.2629, 0.6804, 0.4278], ["O", "4e", 0.2783, 0.0103, 0.5643], ["O", "4e", 0.3312, 0.242, 0.8088]], "relaxed_in": "PBE+D3", "starting_structure": "a measured one from the Crystallography Open Database", "before_relaxation": {"space_group": "P2_1/c", "cell": {"a": 6.096, "b": 7.681, "c": 11.902, "beta": 117.77}, "sites": [["Ba", "4e", 0.0285, 0.0002, 0.3006], ["Ba", "4e", 0.31, 0.1588, 0.0754], ["Ti", "4e", 0.3413, 0.7202, 0.0824], ["O", "4e", 0.1445, 0.6757, 0.6396], ["O", "4e", 0.2505, 0.6801, 0.4267], ["O", "4e", 0.2872, 0.0066, 0.569], ["O", "4e", 0.3333, 0.2366, 0.8143]]}}, "values": {"volume_Å3_per_atom": 17.67, "density_g_per_cm3": 5.19, "formation_energy_eV_per_atom": -3.09, "band_gap_eV": 4.31, "least_direct_gap_eV": 4.43, "magnetic_order": "none"}, "measured": ["Measured at an unlisted temperature: a = 6.096 Å, b = 7.681 Å, c = 11.902 Å and β = 117.77° (Wu and Brown, Acta Crystallographica B 29, 2009, 1973; COD 2107242). The relaxed volume is 0.3% larger. In the measured cell, the relaxed fractional coordinates put every atom within 0.08 Å of its measured place."], "notes_on_the_results": {"notes": ["Relaxed Ba₂TiO₄: space group P2_1/c, 28 atoms in the primitive cell, 17.67 Å³ per atom, 5.19 g/cm³", "Neighbours: Ba1 has 8 O at 2.69 to 2.96 Å. Ba2 has 7 O at 2.54 to 3.28 Å [1 more O at 3.49 Å]. Ti has 4 O (1 at 1.80, 2 at 1.83 and 1 at 1.84 Å) [TiO₄ tetrahedron, angles 105 to 112°]. O1 and O2 have 1 Ti at 1.83 to 1.84 Å and 4 Ba at 2.66 to 3.07 Å. O3 has 1 Ti at 1.80 Å and 3 Ba (1 at 2.54, 1 at 2.78 and 1 at 2.96 Å). O4 has 1 Ti at 1.83 Å and 4 Ba (3 at 2.69 to 2.81 and 1 at 3.28 Å). The shortest Ba–Ti distance is 3.38 Å and Ba–Ba 3.90 Å.", "Formation energy: −3.090 eV per atom, from bcc Ba (space group Im-3m), ω-Ti (space group P6/mmm; PBE+D3 puts this form 15 meV per atom lower than hcp Ti) and O₂ molecules.", "Magnetism: no moments survive from a start with parallel spins.", "Band gap (PBE+D3): 4.31 eV, indirect, from the zone-boundary point k = (0.5, 0, 0) to Γ. The least direct gap is 4.43 eV, at Γ. Here k is in the reciprocal axes of the conventional cell."]}, "run_times": {"this_calculation": ["PBE+D3 single point (28 atoms, 24 k-points, spin-polarised): 18 s on 4 vCPUs (AMD EPYC).", "PBE+D3 single point (28 atoms, 80 k-points): 10 s on 16 vCPUs (AMD EPYC).", "PBE+D3 relaxation (28 atoms, 24 k-points, 5 steps): 7 s on 16 vCPUs (AMD EPYC).", "PBE+D3 single point with band energies, 2 runs (28 atoms, 24 k-points): 6 s (bands at 20 k-points) and 14 s (bands at 74 k-points) on 16 vCPUs (AMD EPYC).", "PBE+D3 single point with band energies (28 atoms, 24 k-points, bands at 10 k-points): 12 s on 4 vCPUs (AMD EPYC).", "s-dftd3, D3 dispersion energies at several volumes (28 atoms): 1 s on 4 vCPUs (AMD EPYC).", "Together these used 12 vCPU-minutes."]}}